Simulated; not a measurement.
{"material": "amorphous SiO₂/largely crystalline HfO₂ with an oxide layer of 50% Mg and 50% Ti", "family": "dipole layers between amorphous silica and largely crystalline hafnia", "design": {"dopant": "Mg", "codopant": "Ti", "share": 50}, "added_cations_1e14_per_cm2": {"Mg": 3.63, "Ti": 3.63}, "method": "Learned potentials made this structure. NEP89 quenched the two films, and PET-MAD relaxed them, and then, with every mass set to 25 u, melted the middle of the stack at 5000 K, held it at 3200 K for 4.5 ps, cooled it to 1400 K in 9 ps and then to 100 K, and relaxed it. r²SCAN at 500 eV (PAW, Γ point, dipole correction) then relaxed it for up to 12 steps, towards 0.12 eV/Å. Atoms tagged 0 stayed where the potentials put them, and those tagged 2 moved as one body. The undoped stacks' and crystalline oxides' values were calculated beforehand in the DFT code, with the same PAW files. A threshold shift is the vacuum step of a blank, which is the same stack with a layer of HfO₂, less this stack's.", "check_against_measurements": "This method missed its check: for six elements, differences between mean shifts were 0.32 V off, where 0.25 was allowed and predicting no change gives 0.44. That supports a large change's direction, and not its size. The other quantities are unchecked. Measured with Ti alone, in other stacks: about +0.25 V for 1 nm of its oxide (Maeng et al., Applied Physics Letters 96, 082905, 2010).", "limits": "There is no silicon channel, gate metal or fixed charge, and the layer was put at the interface by hand. The potentials have no explicit long-range electrostatics. PET-MAD's energies favour large dipoles more than r²SCAN's do, so it probably exaggerates differences between layers. The slab's free faces can set its gap. The melt's height is fixed by an assumed volume for each oxide, which the added thickness mostly repeats.", "note": "This is one small glass. Its step scatters from glass to glass by 0.6 to 1.2 V, depending on the layer, so only the mean of many is a prediction. A state's shares are as the DFT code divides it among the atoms, and another division would give other shares.", "zero_of_the_shifts": "The blank only adds HfO₂ to HfO₂, which should shift nothing, yet its vacuum step lies 0.26 ± 0.05 V from that of the stack with no layer, for an unknown cause. So the zero of these shifts is unsure by about that much, and those from the blank were mostly more negative than the measured ones. This layer's mean shift is negative from the blank and positive from the stack with no layer, so the calculation doesn't show which way it moves a threshold.", "threshold_shift_of_all_cells_V": {"mean": -0.203, "standard_error": 0.084, "cells": 128, "mean_from_the_stack_with_no_layer": 0.062}, "r2SCAN": {"vacuum_step_hafnia_less_silica_eV": 1.209, "slab_gap_eV": 1.935, "highest_filled_state_shares": {"O": 0.95, "Si": 0.0, "Hf": 0.05, "Mg": 0.0, "Ti": 0.0}, "lowest_empty_state_shares": {"O": 0.53, "Si": 0.47, "Hf": 0.0, "Mg": 0.0, "Ti": 0.0}, "threshold_shift_V": -2.768, "largest_force_left_eV_per_angstrom": 0.089, "dopants": {"Mg": {"effective_coordination_number": 4.36, "oxygen_bond_angstrom": 2.026, "share_of_its_oxygens_on_Si": 0.22, "share_of_its_oxygens_on_Hf": 0.78}, "Ti": {"effective_coordination_number": 4.36, "oxygen_bond_angstrom": 1.884, "share_of_its_oxygens_on_Si": 0.07, "share_of_its_oxygens_on_Hf": 0.87}}, "Si_O_Si_bridges": 44, "oxygens_on_one_Si": 7, "O_O_bonds": 0}, "structure_from_the_learned_potentials": {"cell_angstrom": [10.5, 10.5, 29.0], "elements": "O O Si O O O O Si Si O O Si O O O Si O O Si Si Si O O Si O O O Si O O Si Si O O O O O Si Si O O O Si Si O O Si O O Si O O O O O O O O O Si O Si Si O O O O Si Si O O Si O Hf O Hf O Hf Hf O O Hf Hf O O O O Hf O O O O O O O Hf O Hf O Hf O Hf O O Hf O O Hf O O O Hf O Hf O O O O O Hf O O O Hf O O O O Hf Hf O Hf Hf Hf O O O Hf O O O O O Hf Mg O O O Mg Ti O O Ti Mg Ti O O O Ti O O O Mg O", "tags": "01110100010100111001001000001100110001001010111011101010000110101111011111221112112122221122211211111212211122222222111112111212122112122221122211111111111111111111", "positions_angstrom": [[2.293, 9.936, 7.382], [7.882, 0.474, 10.066], [2.954, 7.633, 14.321], [3.297, 5.027, 11.18], [10.026, 10.475, 7.588], [9.078, 5.777, 11.788], [7.614, 9.796, 6.279], [3.198, 8.731, 6.788], [0.568, 2.601, 8.856], [5.267, 0.411, 10.778], [9.346, 1.275, 5.491], [2.606, 10.262, 13.168], [1.461, 1.271, 8.863], [9.196, 4.045, 5.622], [5.714, 2.354, 12.452], [7.053, 6.38, 9.717], [4.112, 7.268, 15.357], [6.15, 9.936, 8.434], [1.002, 10.329, 8.282], [7.208, 2.69, 12.963], [3.392, 6.002, 7.664], [3.493, 7.612, 7.941], [7.304, 4.327, 13.204], [0.441, 7.893, 5.988], [5.853, 1.203, 6.473], [0.282, 7.858, 7.629], [1.754, 5.787, 7.731], [6.083, 5.442, 6.93], [6.578, 5.743, 11.071], [3.58, 9.116, 13.798], [0.398, 6.431, 8.44], [9.341, 2.633, 6.411], [7.446, 7.032, 13.35], [3.85, 2.637, 10.487], [2.081, 8.043, 5.716], [0.166, 2.857, 7.314], [4.703, 9.292, 6.306], [3.131, 3.999, 9.952], [6.062, 10.117, 6.818], [10.09, 9.16, 5.407], [3.456, 1.02, 12.594], [6.029, 2.026, 8.934], [2.99, 5.118, 12.79], [9.2, 10.286, 6.182], [0.78, 9.398, 9.589], [1.578, 3.705, 9.512], [0.446, 9.612, 11.147], [9.614, 5.577, 7.844], [10.129, 0.476, 11.419], [4.539, 1.643, 11.583], [9.726, 2.449, 9.731], [6.267, 6.156, 8.373], [2.81, 6.718, 12.986], [4.55, 5.86, 6.463], [1.827, 9.568, 11.926], [10.116, 6.56, 5.476], [7.469, 5.895, 6.157], [5.995, 3.833, 6.934], [8.076, 2.392, 7.391], [6.339, 0.563, 9.592], [1.497, 0.12, 14.266], [9.087, 5.544, 6.268], [9.008, 1.425, 10.753], [3.85, 4.76, 8.634], [9.983, 8.372, 11.637], [1.677, 4.165, 13.086], [8.334, 7.295, 9.805], [9.61, 7.006, 10.914], [6.465, 2.39, 7.416], [8.272, 2.353, 11.814], [0.356, 6.504, 10.021], [7.588, 5.738, 12.481], [6.344, 7.077, 19.718], [8.175, 0.772, 19.479], [4.619, 0.578, 21.584], [8.111, 1.84, 23.163], [8.65, 2.381, 16.718], [8.177, 0.468, 15.802], [10.363, 2.997, 17.543], [6.357, 2.991, 23.592], [0.777, 2.759, 15.703], [6.825, 8.511, 18.355], [9.857, 4.425, 22.06], [2.04, 5.24, 15.659], [4.619, 5.828, 21.578], [9.864, 0.549, 23.537], [1.108, 0.583, 21.579], [4.613, 7.087, 23.16], [10.221, 0.32, 16.127], [1.507, 7.128, 17.806], [9.867, 8.24, 23.59], [8.115, 8.556, 21.777], [4.616, 8.554, 21.771], [6.451, 9.886, 19.891], [9.323, 5.289, 15.515], [4.612, 1.84, 23.163], [2.839, 4.715, 19.892], [1.256, 5.787, 19.424], [9.826, 7.639, 16.107], [4.537, 6.232, 19.484], [4.56, 1.849, 18.08], [1.109, 1.84, 23.162], [1.43, 9.794, 17.82], [1.108, 3.307, 21.77], [1.11, 7.091, 23.157], [2.863, 10.016, 19.864], [9.842, 1.928, 19.25], [7.781, 4.025, 15.726], [6.368, 0.55, 23.534], [4.611, 3.302, 21.768], [2.861, 5.798, 23.522], [9.864, 9.677, 22.063], [8.107, 5.833, 21.579], [2.86, 4.421, 22.058], [8.109, 3.306, 21.772], [1.103, 5.831, 21.577], [7.874, 10.286, 17.739], [3.231, 2.216, 15.418], [4.68, 5.148, 17.812], [7.989, 7.276, 15.33], [9.863, 4.997, 19.975], [2.861, 8.238, 23.588], [1.525, 1.893, 18.03], [5.859, 3.494, 18.28], [6.188, 4.646, 19.969], [6.362, 5.798, 23.536], [8.425, 7.317, 18.38], [6.361, 8.24, 23.593], [1.723, 0.81, 16.238], [6.367, 9.673, 22.066], [8.119, 0.582, 21.581], [0.969, 0.469, 19.414], [7.997, 5.721, 19.418], [6.36, 4.425, 22.062], [3.584, 10.388, 16.451], [9.859, 2.992, 23.59], [2.861, 0.548, 23.53], [8.113, 7.088, 23.164], [2.86, 2.989, 23.588], [7.697, 4.43, 17.854], [9.837, 9.922, 19.957], [1.114, 8.557, 21.766], [9.858, 5.799, 23.532], [2.864, 9.673, 22.063], [4.728, 5.445, 15.726], [8.503, 9.334, 14.699], [6.665, 2.027, 19.47], [2.758, 7.304, 19.851], [4.961, 0.739, 19.651], [2.774, 8.601, 18.496], [1.49, 7.802, 14.988], [7.726, 2.176, 14.386], [0.609, 6.361, 16.313], [0.006, 9.174, 15.045], [2.133, 3.685, 14.817], [0.447, 4.894, 17.71], [6.599, 8.242, 16.387], [6.684, 5.679, 15.574], [4.724, 1.486, 16.278], [6.036, 0.364, 15.651], [4.538, 8.191, 18.194], [5.859, 3.137, 16.244], [4.925, 9.075, 15.714], [3.978, 4.554, 13.957]]}, "structure_after_r2SCAN": {"cell_angstrom": [10.5, 10.5, 29.0], "elements": "O O Si O O O O Si Si O O Si O O O Si O O Si Si Si O O Si O O O Si O O Si Si O O O O O Si Si O O O Si Si O O Si O O Si O O O O O O O O O Si O Si Si O O O O Si Si O O Si O Hf O Hf O Hf Hf O O Hf Hf O O O O Hf O O O O O O O Hf O Hf O Hf O Hf O O Hf O O Hf O O O Hf O Hf O O O O O Hf O O O Hf O O O O Hf Hf O Hf Hf Hf O O O Hf O O O O O Hf Mg O O O Mg Ti O O Ti Mg Ti O O O Ti O O O Mg O", "tags": "01110100010100111001001000001100110001001010111011101010000110101111011111221112112122221122211211111212211122222222111112111212122112122221122211111111111111111111", "positions_angstrom": [[2.293, 9.936, 7.382], [7.8, 0.542, 10.15], [2.542, 7.838, 14.251], [3.172, 5.147, 11.138], [10.026, 10.475, 7.588], [8.948, 5.935, 11.861], [7.614, 9.796, 6.279], [3.198, 8.731, 6.788], [0.568, 2.601, 8.856], [5.142, 0.444, 10.744], [9.346, 1.275, 5.491], [2.406, 10.52, 13.16], [1.461, 1.271, 8.863], [9.196, 4.045, 5.622], [5.666, 2.527, 12.231], [7.002, 6.482, 9.726], [3.598, 7.442, 15.371], [6.15, 9.936, 8.434], [1.002, 10.329, 8.282], [7.085, 2.864, 12.908], [3.392, 6.002, 7.664], [3.493, 7.612, 7.941], [7.165, 4.49, 13.18], [0.441, 7.893, 5.988], [5.853, 1.203, 6.473], [0.282, 7.858, 7.629], [1.754, 5.787, 7.731], [6.083, 5.442, 6.93], [6.474, 5.934, 11.088], [3.275, 9.337, 13.869], [0.398, 6.431, 8.44], [9.341, 2.633, 6.411], [7.211, 7.214, 13.396], [3.754, 2.687, 10.425], [2.081, 8.043, 5.716], [0.166, 2.857, 7.314], [4.703, 9.292, 6.306], [3.066, 4.069, 9.955], [6.062, 10.117, 6.818], [10.09, 9.16, 5.407], [3.399, 1.19, 12.611], [6.029, 2.026, 8.934], [2.713, 5.319, 12.719], [9.2, 10.286, 6.182], [0.738, 9.407, 9.575], [1.528, 3.75, 9.477], [0.408, 9.688, 11.128], [9.614, 5.577, 7.844], [10.051, 0.52, 11.413], [4.454, 1.723, 11.532], [9.7, 2.454, 9.713], [6.267, 6.156, 8.373], [2.5, 6.927, 12.889], [4.55, 5.86, 6.463], [1.812, 9.772, 11.844], [10.116, 6.56, 5.476], [7.469, 5.895, 6.157], [5.995, 3.833, 6.934], [8.076, 2.392, 7.391], [6.28, 0.572, 9.616], [1.211, 0.454, 14.106], [9.087, 5.544, 6.268], [8.947, 1.508, 10.796], [3.85, 4.76, 8.634], [9.981, 8.432, 11.631], [1.364, 4.391, 12.886], [8.32, 7.347, 9.775], [9.568, 7.067, 10.926], [6.465, 2.39, 7.416], [8.269, 2.466, 11.883], [0.296, 6.513, 10.022], [7.437, 5.943, 12.538], [5.872, 7.624, 19.681], [7.637, 1.362, 19.369], [4.055, 1.234, 21.518], [7.547, 2.496, 23.097], [8.033, 2.536, 16.821], [7.631, 0.687, 15.805], [9.812, 3.496, 17.29], [5.793, 3.647, 23.526], [0.244, 2.954, 15.449], [6.176, 9.024, 18.289], [9.293, 5.081, 21.995], [1.548, 5.432, 15.493], [4.054, 6.484, 21.512], [9.3, 1.205, 23.471], [0.544, 1.239, 21.514], [4.049, 7.743, 23.094], [9.695, 0.478, 15.852], [1.01, 7.594, 17.624], [9.303, 8.896, 23.524], [7.55, 9.212, 21.711], [4.052, 9.21, 21.706], [5.883, 10.441, 19.81], [9.04, 4.904, 15.857], [4.048, 2.496, 23.097], [2.33, 5.362, 19.851], [0.73, 6.4, 19.372], [9.332, 7.542, 15.737], [3.988, 6.834, 19.414], [3.896, 2.34, 18.094], [0.545, 2.496, 23.096], [0.709, 10.242, 17.856], [0.544, 3.963, 21.704], [0.546, 7.747, 23.091], [2.342, 10.657, 19.747], [9.324, 2.532, 19.147], [7.228, 4.179, 15.768], [5.804, 1.205, 23.469], [4.047, 3.958, 21.702], [2.296, 6.454, 23.456], [9.3, 10.333, 21.998], [7.543, 6.489, 21.514], [2.296, 5.077, 21.992], [7.544, 3.962, 21.706], [0.539, 6.487, 21.511], [7.43, 10.613, 17.748], [2.719, 2.444, 15.313], [4.158, 5.686, 17.777], [7.345, 7.654, 15.491], [9.288, 5.712, 19.857], [2.297, 8.894, 23.522], [0.926, 2.307, 17.79], [5.218, 3.976, 18.313], [5.615, 5.214, 19.905], [5.798, 6.454, 23.47], [7.634, 7.593, 17.85], [5.797, 8.895, 23.528], [1.1, 1.074, 16.128], [5.803, 10.329, 22.0], [7.555, 1.238, 21.515], [0.385, 1.088, 19.362], [7.404, 6.207, 19.27], [5.796, 5.08, 21.996], [2.927, 10.644, 16.632], [9.295, 3.648, 23.524], [2.297, 1.204, 23.464], [7.549, 7.744, 23.098], [2.296, 3.645, 23.522], [7.094, 4.739, 17.848], [9.266, 10.542, 19.902], [0.549, 9.213, 21.7], [9.294, 6.455, 23.466], [2.3, 10.329, 21.997], [4.294, 5.651, 15.697], [7.924, 9.533, 14.698], [6.065, 2.537, 19.442], [2.19, 7.95, 19.72], [4.341, 1.215, 19.611], [2.226, 9.267, 18.389], [1.054, 8.094, 14.8], [7.304, 2.333, 14.389], [0.263, 6.555, 16.291], [-0.569, 9.261, 14.88], [1.633, 3.862, 14.655], [0.191, 5.26, 17.765], [5.934, 8.755, 16.302], [6.276, 5.93, 15.504], [4.147, 1.876, 16.337], [5.442, 0.767, 15.765], [4.047, 8.707, 18.168], [5.212, 3.532, 16.249], [4.208, 9.366, 15.795], [3.624, 4.758, 13.921]]}, "run_times": ["melt and quench of 2 cells with the learned potential PET-MAD, 64 runs (164 atoms): 3,174 to 5,339 s each on 4 vCPUs (AMD EPYC, Intel Xeon).", "r²SCAN relaxation, 128 runs (164 atoms): 105 to 850 s each on 16 vCPUs (AMD EPYC, Intel Xeon).", "HSE06 single point, 4 runs (164 atoms): 424 to 1,184 s each on 16 vCPUs (AMD EPYC, Intel Xeon)."]}